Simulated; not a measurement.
{"formula": "Zr2TaNbGe2", "space_group": "Immm", "property": "orbital make-up of the electronic states", "method": {"name": "r²SCAN, with Löwdin's projections of the states", "program": "our DFT code", "known_error": "In our tests on 61 crystals, our DFT code and VASP agreed within 0.05 eV on a centre and 1 point on a share nine times in ten, but another choice of orbitals often changes a share by 10 to 60% of itself, and typically moves a centre by 0.1 eV, or by 0.3 for an early metal's d and 0.7 for a metal's p."}, "notes": ["Our DFT code projects the states on free atoms' orbitals, made orthogonal by Löwdin's method, and our own script averages over energy, so counts and shares are approximate.", "A shell's centre is the mean energy of the middle 80% of its filled states, over all its element's atoms, and its marks are the means around their 10% and 90% points. Its count includes its share of the bonds, so a formally empty shell has one too.", "Energies are from the Fermi level, and states are counted down to −17 eV. A shell may have gaps between its marks, so its centre is a mean and needn't be a level. Weight in a distant band can pull a mark far out, and the centre too.", "Densities of states are of both spins, and are converged to about 5%, except beside narrow peaks and in dips. Those at the Fermi level are averaged over about 0.1 eV, so beside a steep edge they take in its tail.", "The rest of the states lies in shells that aren't named, such as most elements' outer s, or in no orbital, as between the atoms. Most metals' empty p shells aren't projected on, so their neighbours' counts and shares take in part of that weight.", "These states are calculated without spin–orbit coupling, which would split Ta 5d."], "values": {"filled_shells": {"Zr 4d": {"electrons_per_atom": 3.1, "centre_eV": -1.86, "lower_mark_eV": -5.5, "upper_mark_eV": -0.4}, "Ta 5d": {"electrons_per_atom": 4.0, "centre_eV": -2.13, "lower_mark_eV": -5.0, "upper_mark_eV": -0.5}, "Nb 4d": {"electrons_per_atom": 4.4, "centre_eV": -2.11, "lower_mark_eV": -4.9, "upper_mark_eV": -0.5}, "Ge 4s": {"electrons_per_atom": 1.3, "centre_eV": -9.14, "lower_mark_eV": -9.9, "upper_mark_eV": -6.7}, "Ge 4p": {"electrons_per_atom": 3.1, "centre_eV": -3.01, "lower_mark_eV": -4.8, "upper_mark_eV": -1.4}}, "states_at_the_fermi_level_per_eV_per_atom": 0.43, "mean_states_per_eV_per_atom_in_ranges_from_the_fermi_level": {"−1.5 to 0 eV": 0.78, "−0.3 to 0 eV": 0.59, "0 to 0.3 eV": 0.34, "0 to 1.5 eV": 0.44}, "shares_at_the_fermi_level_percent": {"Zr 4d": 40, "Ta 5d": 21, "Nb 4d": 19, "Ge 4p": 9, "the rest": 10}, "states_at_the_fermi_level_per_eV_per_atom_of_its_element": {"Zr 4d": 0.52, "Ta 5d": 0.55, "Nb 4d": 0.49, "Ge 4s": 0.005, "Ge 4p": 0.11}}, "structure": {"cell": {"a": 3.846, "b": 3.894, "c": 14.927}, "sites": [["Zr", "4i", 0, 0, 0.3234], ["Ta", "2b", 0, 0.5, 0.5], ["Nb", "2d", 0.5, 0, 0.5], ["Ge", "4i", 0, 0, 0.1345]], "relaxed_in": "r²SCAN", "starting_structure": "a calculated one from the Open Quantum Materials Database"}, "ground_state": {"method": "r²SCAN", "program": "our DFT code", "energy_above_hull_meV_per_atom": 0, "magnetic_order": "none"}, "notes_on_the_results": {"notes": ["Within 1.5 eV of the Fermi level the density of states, per eV and atom and averaged over about 0.1 eV, is highest (1.03) at −1.20 eV. It stays above half of that from −2.93 to −0.08 eV, which reaches beyond those 1.5 eV. Within 1.5 eV of the Fermi level it is lowest (0.22) at +0.35 eV."]}, "run_times": {"this_property": ["Our DFT code, r²SCAN single point with density of states (6 atoms, 10×10×10 k-mesh, 18×18×18 k-mesh for the density of states): 28 s on 16 vCPUs (AMD EPYC)."]}}